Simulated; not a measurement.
{"formula": "C4H17MnN3O10S", "space_group": "P-1", "property": "Bader charges", "method": {"name": "r²SCAN+U+rVV10 (U = 1.7 eV on Mn), with Bader's analysis of the density", "program": "our DFT code", "known_error": "In our tests on over 100 crystals, our DFT code's and VASP's mean charges of an element differed by 0.01 e in the median, and by about 0.3 e at most, in perchlorates, where our DFT code's match a calculation with all the electrons."}, "notes": ["Sites are numbered by element in the order of the structure's list, and are given only where an element's atoms differ by 0.05 e or more.", "A Bader charge is not an oxidation state: in a salt it's usually smaller, and in an alloy it also counts how the atoms share the space.", "Our own script averages the atoms' charges, and gives any maximum of the density on a bond between two like atoms of a non-metal or metalloid to those atoms.", "The remaining notes are on the crystal's structure and ground state.", "In our tests on oxides of divalent Mn or Ni, the gap in r²SCAN with a U was mostly too narrow, by up to 1.8 eV.", "r²SCAN+U+rVV10 can choose the wrong magnetic order, or give one to a crystal that really has none."], "caution": "The crystal's structure or ground state is in some doubt; see the notes after the results.", "structure": {"cell": {"a": 6.518, "b": 8.409, "c": 12.877, "alpha": 76.02, "beta": 78.75, "gamma": 79.81}, "sites": [["N", "2i", 0.1655, 0.2346, 0.5011], ["N", "2i", 0.2181, 0.8446, 0.6931], ["N", "2i", 0.289, 0.9, 0.5054], ["H", "2i", 0.0741, 0.3286, 0.9266], ["H", "2i", 0.095, 0.5422, 0.27], ["H", "2i", 0.1008, 0.1706, 0.6679], ["H", "2i", 0.1621, 0.6676, 0.0855], ["H", "2i", 0.1526, 0.4747, 0.6908], ["H", "2i", 0.1772, 0.8862, 0.7627], ["H", "2i", 0.2186, 0.1141, 0.1271], ["H", "2i", 0.2492, 0.9213, 0.162], ["H", "2i", 0.2432, 0.2707, 0.3331], ["H", "2i", 0.2856, 0.7256, 0.6954], ["H", "2i", 0.3091, 0.7009, 0.4839], ["H", "2i", 0.3489, 0.9664, 0.3387], ["H", "2i", 0.3723, 0.0766, 0.855], ["H", "2i", 0.3646, 0.3227, 0.019], ["H", "2i", 0.3757, 0.3572, 0.1307], ["H", "2i", 0.4164, 0.5623, 0.4159], ["H", "2i", 0.4041, 0.8839, 0.899], ["Mn", "1a", 0, 0, 0], ["Mn", "1g", 0, 0.5, 0.5], ["C", "2i", 0.1595, 0.1253, 0.5941], ["C", "2i", 0.2241, 0.9542, 0.5982], ["C", "2i", 0.2371, 0.1801, 0.4087], ["C", "2i", 0.2959, 0.0132, 0.4125], ["O", "2i", 0.0233, 0.4559, 0.6704], ["O", "2i", 0.0479, 0.7323, 0.048], ["O", "2i", 0.1475, 0.0165, 0.1362], ["O", "2i", 0.2949, 0.5938, 0.4679], ["O", "2i", 0.2955, 0.9819, 0.8884], ["O", "2i", 0.3068, 0.4129, 0.8948], ["O", "2i", 0.3325, 0.5402, 0.1773], ["O", "2i", 0.3848, 0.2664, 0.0936], ["O", "2i", 0.4114, 0.4986, 0.7017], ["O", "2i", 0.4594, 0.7772, 0.2061], ["S", "2i", 0.4802, 0.3974, 0.8032]], "relaxed_in": "r²SCAN+U+rVV10 (U = 1.7 eV on Mn)", "starting_structure": "a measured one from the Crystallography Open Database"}, "values": {"mean_charges_e": {"N": -1.32, "H": 0.53, "Mn": 1.61, "C": 0.7, "O": -1.34, "S": 4.07}, "charges_of_unlike_sites_e": {"H1": 0.64, "H2": 0.64, "H3": 0.11, "H4": 0.63, "H5": 0.64, "H6": 0.48, "H7": 0.64, "H8": 0.64, "H9": 0.08, "H10": 0.49, "H11": 0.64, "H12": 0.09, "H13": 0.64, "H14": 0.64, "H15": 0.64, "H16": 0.64, "H17": 0.65, "C1": 0.59, "C2": 1.13, "C3": 0.52, "C4": 0.55, "O1": -1.29, "O2": -1.29, "O3": -1.29, "O4": -1.3, "O5": -1.3, "O6": -1.42, "O7": -1.42, "O8": -1.27, "O9": -1.42, "O10": -1.43}, "mean_basin_volumes_Å3": {"N": 15.4, "H": 2.7, "Mn": 10.2, "C": 8.7, "O": 18.3, "S": 3.6}}, "ground_state": {"method": "r²SCAN+U+rVV10", "program": "our DFT code", "energy_above_hull_meV_per_atom": 101, "magnetic_order": "ferromagnetic", "kind_of_order_is_decided_in_this_method": false}, "notes_on_the_results": {"notes": ["The basins leave out 3% of the cell, where the density is under 0.001 electrons per bohr³.", "The remaining notes are on the crystal's structure and ground state.", "The magnetic order is undecided, since the lowest states are too close to rank with confidence."]}, "run_times": {"this_property": ["Our DFT code, r²SCAN+U+rVV10 single point with Bader charges (72 atoms, 72 k-points, spin-polarised): 2.4 min on 16 vCPUs (AMD EPYC)."]}}